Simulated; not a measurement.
{"formula": "RbAg2AsS4", "space_group": "I222", "property": "band gap", "method": {"name": "HSE06, without phonons or spin–orbit coupling, but for the values that name the coupling", "program": "dft", "known_error": "In our tests on 80 compounds of Cu or Ag, HSE06 missed the measured gap by 0.35 eV on average, and was usually too narrow."}, "notes": ["Coordinates of k are in the reciprocal axes of the conventional cell."], "values": {"band_gap_eV": 1.65, "gap_type": "indirect", "valence_top_at": "zone-boundary point k = (0, 0, 1)", "conduction_bottom_at": "Γ", "least_direct_gap_eV": 1.72, "least_direct_gap_at": "zone-boundary point k = (0, 0, 1)", "band_gap_with_spin_orbit_eV": 1.65}, "structure": {"cell": {"a": 6.648, "b": 7.01, "c": 8.249}, "sites": [["Rb", "2a", 0, 0, 0], ["Ag", "4j", 0, 0.5, 0.197], ["As", "2c", 0, 0, 0.5], ["S", "8k", 0.1875, 0.1844, 0.3497]], "relaxed_in": "r²SCAN+rVV10", "starting_structure": "a calculated one from the Alexandria database"}, "ground_state": {"method": "r²SCAN+rVV10", "program": "dft", "energy_above_hull_meV_per_atom": 0, "band_gap_eV": 0.93, "magnetic_order": "none"}, "notes_on_the_results": {"notes": ["Spin–orbit coupling doesn't change the gap in r²SCAN on this structure, and so is taken not to change HSE06's."]}, "run_times": {"this_property": ["HSE06 single point with band energies (8 atoms, 96 k-points, bands at 2 k-points): 38 s on 16 vCPUs (AMD EPYC).", "r²SCAN single point, 2 runs (8 atoms): 10 s (4×4×4 k-mesh) and 19 s (192 k-points) on 4 vCPUs (Intel Xeon).", "r²SCAN single point with band energies (8 atoms, 5×5×5 k-mesh, bands at 153 k-points): 13 s on 16 vCPUs (Intel Xeon).", "r²SCAN single point with band energies (8 atoms, 5×5×5 k-mesh, bands at 17 k-points): 16 s on 4 vCPUs (Intel Xeon).", "r²SCAN+SOC single point with band energies (8 atoms, 96 k-points, with a search for the band edges over many further k-points): 28 s on 16 vCPUs (Intel Xeon).", "Together these used 24 vCPU-minutes.", "Of these, the runs added for a study of the band edges with spin–orbit coupling (methods run: r²SCAN, r²SCAN+SOC) used 14 vCPU-minutes.", "A calculation may also rest on runs that weren't added for it."]}}